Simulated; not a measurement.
{"formula": "FeScIrO6", "space_group": "P-31c", "property": "Mössbauer parameters", "of": {"nucleus": "193Ir"}, "method": {"name": "r²SCAN", "program": "dft", "known_error": "These runs use the DFT code's usual PAW data, as the ground state did."}, "notes": ["The hyperfine field rests on the calculated magnetic order, leaves out its orbital and dipolar parts, which can be as large, and isn't given as a value. It has hardly been tested at this nucleus, and may be several times off.", "Spin–orbit coupling is left out, which can move the gradients at and beside Ir. In our tests it moved some heavy elements' by next to nothing, and Bi's in Bi₂Se₃ by over half.", "The gradients are those of the magnetic state, whose order, uneven filling of the orbitals or slight distortion can give a site a gradient or an asymmetry that the structure's symmetry forbids.", "The gradient at Ir depends on how its open d shell is filled, which spin–orbit coupling, left out here, can change. In our tests on four salts of Fe with nearly degenerate d orbitals, the splittings were mostly 1.6 to 3 times too large.", "The remaining notes are on the crystal's structure and ground state.", "The magnetic orders were compared without spin–orbit coupling, which is strong on Ir, and can change which is lowest.", "r²SCAN+U can choose the wrong magnetic order, or give one to a crystal that really has none."], "caution": "The crystal's structure or ground state is in some doubt; see the notes after the results.", "structure": {"cell": {"a": 5.09, "c": 8.705}, "sites": [["Fe", "2b", 0, 0, 0], ["Sc", "2c", "1/3", "2/3", 0.25], ["Ir", "2d", "2/3", "1/3", 0.25], ["O", "12i", 0.0224, 0.3476, 0.6263]], "relaxed_in": "r²SCAN+U (U = 2.5 eV on Fe)", "starting_structure": "a calculated one from the Alexandria database"}, "values": {"sites": {"Ir": {"isomer_shift_mm_per_s": 0.69, "quadrupole_splitting_mm_per_s": 0.53, "Vzz_1e21_V_per_m2": 3.41, "asymmetry": 0, "Vzz_axis": "along c", "contact_hyperfine_field_T": null}}}, "ground_state": {"method": "r²SCAN+U", "program": "dft", "energy_above_hull_meV_per_atom": 99, "magnetic_order": "ferrimagnetic"}, "notes_on_the_results": {"notes": ["The parameters are for atoms at rest. Velocities are for the γ ray of 73 keV. They are calculated without the U, on the structure and in the magnetic order that r²SCAN+U gave. The splitting has the sign of eQVzz, for the ground level's tabulated quadrupole moment Q of +751 mb (Stone, IAEA, INDC(NDS)-0833, 2021).", "At Ir the calculation gives a contact hyperfine field of +93.2 T, counted as positive along the crystal's net spin moment.", "By Löwdin's projections in the DFT code, Ir's d orbitals hold 6.60 electrons, and dxy + dx²−y² − (dxz + dyz)/2 − dz² is +0.01, with z along the axis of Vzz. These counts move charge from anions to cations, so they compare only between sites with like neighbours, and to about 0.03 electron. A positive imbalance makes Vzz more positive, but uneven p orbitals, which aren't counted, often outweigh it.", "The isomer shift is against Ir metal, from the density at the nucleus by a straight line that is fitted to the measured shifts of 7 sites. So few sites make the known error itself unsure, and five of them are complex ions, which we calculated in salts of our own choice.", "The remaining notes are on the crystal's structure and ground state.", "The electrons with a U may settle in several states, and this is the lowest that a search found in this cell.", "The crystal has moments on Ir, which has no U, and in our tests on such compounds so narrow a gap in r²SCAN+U was typically a seventh of HSE06's."]}, "run_times": {"this_property": ["r²SCAN single point with electric field gradients (18 atoms, 320 k-points, spin-polarised): 53 s on 4 vCPUs (Intel Xeon).", "r²SCAN single point (18 atoms, 48 k-points, spin-polarised): 28 s on 4 vCPUs (AMD EPYC).", "r²SCAN single point, 2 runs (18 atoms, 320 k-points, spin-polarised): 20 to 27 s each on 16 vCPUs (AMD EPYC).", "Together these used 18 vCPU-minutes."]}}